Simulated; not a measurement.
{"formula": "YCu2ScTe4", "space_group": "P2/m", "property": "lattice thermal conductivity", "of": {"temperature_K": 300}, "method": {"name": "the phonons' Boltzmann equation with three-phonon, four-phonon and isotope scattering, and wave-like tunnelling between branches, on forces from r²SCAN+rVV10", "program": "The DFT code, phono3py 4.13 and FourPhonon 1.3, with our own scripts for the force constants", "known_error": "In our test of r²SCAN near 300 K on 44 crystals that are bonded in three dimensions, it lay typically 13% above single crystals' measured values and 50% above polycrystals', and one in ten was off by a factor of 2."}, "notes": ["The crystal is taken as perfectly ordered, and any mixing of its elements on one kind of site, as in a solid solution, would usually lower the conductivity, and greatly if their masses differ widely.", "The conductivity is a mean over directions, for the perfect lattice as it is at 0 K, whether or not that survives to this temperature.", "The force constants were fitted to the forces in 178 randomly displaced supercells, with Born charges found by perturbation theory with r²SCAN.", "The strongest bonds set the cubic forces' share, which says little of a loosely held atom.", "The carriers' medians are weighted by the heat that each mode carries, and that of the free path needn't be the product of the other two. These medians follow whichever modes still carry the heat, so more scattering can raise them.", "Branches are counted from the lowest at each wavevector.", "The phonons' mesh has 1,377 wavevectors, and a listed mode's share of the heat is that of all its equivalent wavevectors together. The modes nearest Γ also stand for the longer waves that the mesh misses, so their shares, and those of the lowest frequencies, depend on the mesh. The four-phonon rates are sampled at random, so the lifetime and share of a mode that is scattered mostly that way can be far off.", "Tunnelling between branches is in the conductivity, and is left out of the shares of the heat and of the medians.", "An element's sites are numbered in the order in which the structure lists them.", "Wavevectors q are in the reciprocal axes of the conventional cell.", "The values leave out spin–orbit coupling.", "The remaining notes are on the crystal's structure and ground state.", "r²SCAN+rVV10 puts Cu's and Ag's filled d levels too high, so such a compound's gap is typically 0.6 to 1.1 eV too narrow, and can close.", "With spin–orbit coupling a gap in r²SCAN+rVV10 is usually too narrow, so it needn't be nearer the real one than the gap without."], "structure": {"cell": {"a": 6.823, "b": 4.247, "c": 7.403, "beta": 92.5}, "sites": [["Y", "1a", 0, 0, 0], ["Cu", "2m", 0.3754, 0, 0.3522], ["Sc", "1f", 0, 0.5, 0.5], ["Te", "2m", 0.245, 0, 0.6725], ["Te", "2n", 0.2621, 0.5, 0.1811]], "relaxed_in": "r²SCAN+rVV10", "starting_structure": "a calculated one, made by putting other elements into a structure from the Materials Project or the Crystallography Open Database and relaxing it with the learned potential PET-OMat"}, "values": {"conductivity_W_per_m_K": 1.8, "conductivity_by_axis_W_per_m_K": {"a": 1.4, "b": 2.5, "c": 1.6}, "principal_conductivities_W_per_m_K": [1.4, 1.7, 2.5], "isotopically_pure_conductivity_W_per_m_K": 1.9, "conductivity_in_100_nm_grains_W_per_m_K": 1.3, "conductivity_by_axis_within_one_100_nm_grain_W_per_m_K": {"a": 0.93, "b": 1.8, "c": 1.1}, "frequency_below_which_heat_is_carried_in_100_nm_grains_cm-1": {"50%": 41, "90%": 115}, "percent_of_heat_by_the_lowest_three_branches_in_100_nm_grains": 65, "lattice_thermal_diffusivity_mm2_per_s": 1.2, "isochoric_heat_capacity_MJ_per_m3_K": 1.5, "heat_carriers": {"median_free_path_nm": 33, "median_speed_km_per_s": 1.8, "median_lifetime_ps": 15, "percent_of_heat_capacity_that_carries_half_the_heat": 0.61}, "frequency_below_which_heat_is_carried_cm-1": {"50%": 30, "90%": 93}, "percent_of_heat_by_frequency_cm-1": {"0 to 20": 30, "20 to 40": 34, "40 to 60": 18, "60 to 80": 6, "80 to 100": 3, "100 to 120": 3, "120 to 140": 1, "over 140": 5}, "percent_of_heat_by_branch": {"1": 25, "2": 29, "3": 22, "4": 4, "5": 3, "6": 2, "7 to 24": 14}, "modes_that_carry_the_most_heat": [{"branch": 1, "at": "q = (0, 1/17, 0)", "equivalent_wavevectors": 2, "frequency_cm-1": 8, "speed_km_per_s": 1.7, "lifetime_ps": 640, "percent_of_heat": 4.8}, {"branch": 3, "at": "q = (0, 0, 1/9)", "equivalent_wavevectors": 2, "frequency_cm-1": 19, "speed_km_per_s": 3.6, "lifetime_ps": 86, "percent_of_heat": 3.5}, {"branch": 2, "at": "q = (0, 0, 1/9)", "equivalent_wavevectors": 2, "frequency_cm-1": 11, "speed_km_per_s": 2.2, "lifetime_ps": 180, "percent_of_heat": 2.6}, {"branch": 2, "at": "q = (1/9, 0, 0)", "equivalent_wavevectors": 2, "frequency_cm-1": 11, "speed_km_per_s": 2.1, "lifetime_ps": 150, "percent_of_heat": 2.5}, {"branch": 3, "at": "q = (1/9, 0, 0)", "equivalent_wavevectors": 2, "frequency_cm-1": 20, "speed_km_per_s": 3.6, "lifetime_ps": 46, "percent_of_heat": 2.1}, {"branch": 3, "at": "q = (0, 1/17, 1/9)", "equivalent_wavevectors": 4, "frequency_cm-1": 26, "speed_km_per_s": 3.7, "lifetime_ps": 30, "percent_of_heat": 2.0}, {"branch": 3, "at": "q = (1/9, 1/17, 0)", "equivalent_wavevectors": 4, "frequency_cm-1": 27, "speed_km_per_s": 3.6, "lifetime_ps": 27, "percent_of_heat": 1.9}, {"branch": 2, "at": "q = (0, 1/17, 0)", "equivalent_wavevectors": 2, "frequency_cm-1": 11, "speed_km_per_s": 2.5, "lifetime_ps": 110, "percent_of_heat": 1.9}], "heat_capacity_weighted_anharmonic_linewidth_percent_of_frequency": 4.0, "cubic_forces_at_classical_thermal_displacements_percent_of_harmonic": 22, "four_phonon_percent_of_heat_carrying_phonons_scattering": 17, "tunnelling_percent_of_conductivity": 10}, "ground_state": {"method": "r²SCAN+rVV10", "program": "dft", "energy_above_hull_meV_per_atom": 29, "magnetic_order": "none"}, "notes_on_the_results": {"notes": ["The direction of the lowest principal value lies 21° from a.", "The conductivity would be 21% higher without four-phonon scattering, and unchanged in the relaxation-time approximation.", "Our own correction for the longest sound waves, which phono3py's mesh samples poorly, gives 12% of the conductivity.", "The grains' walls are taken to scatter every phonon. The conductivity in grains includes 0.18 W/(m K) of tunnelling, which was calculated again with the walls' scattering added to the modes' widths. The values by axis within one grain include tunnelling.", "Tunnelling isn't calculated again for the mean values without four-phonon scattering and with one isotope of each element, but is held at 0.18 W/(m K).", "By the fitted force constants, the lowest optical mode at Γ is 46 cm⁻¹, moving the atoms mostly along b, with 67% of its kinetic energy on Te (53% on Te1 and 14% on Te2) and 18% on Cu; and the lowest mode of the waves that double the cell, at q = (1/2, 0, 0), is 29 cm⁻¹, moving the atoms mostly along c, with 70% of its kinetic energy on Te (48% on Te2 and 21% on Te1), 12% on Cu and 10% on Y. Under 40 cm⁻¹ the fit can be off by tens of cm⁻¹, and can hide a weak instability. A mode can be low because its atoms are heavy, so these shares needn't show which atom is held most loosely.", "A separate calculation of its harmonic spectrum, by frozen waves, found no imaginary mode at its own wavevectors."]}, "run_times": {"this_property": ["Drawing of randomly displaced supercells: 1 s on 4 vCPUs (Intel Xeon).", "r²SCAN+rVV10 single point, 115 runs: from 30 s (32 atoms, 18 k-points) to 8.3 min (40 atoms, 3×3×3 k-mesh) on 4 vCPUs, summing to 3.5 h.", "r²SCAN+rVV10 single point, 50 runs: from 12 s (24 atoms, 36 k-points) to 2.4 min (40 atoms, 32 k-points) on 16 vCPUs, summing to 27 min.", "r²SCAN+rVV10 single point, 17 runs: from 3 s (32 atoms, 24 k-points) to 4 s (40 atoms, 3×3×3 k-mesh) on one H100 GPU, summing to 60 s.", "r²SCAN DFPT permittivity and Born charges with their ground state (8 atoms, 180 k-points, 324-point k-mesh for the density and further k-points of its own for the field's response): 4.0 min on 4 vCPUs (Intel Xeon 6975P-C).", "phono3py and FourPhonon, phonon Boltzmann transport with three-phonon scattering and randomly sampled four-phonon processes, after a fit of force constants to given forces (8 atoms, 1,377 three-phonon q-points): 7.1 min on 16 vCPUs (AMD EPYC).", "Together these used 23 vCPU-hours and 60 s of an H100."]}}